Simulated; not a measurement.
{"series": "on several surfaces: Hf(NEt₂)₄ binds at X–H and loses NEt₂ as HNEt₂", "what_changes": "the surface", "about": "These values are gathered from the members' own records, and the series may have further members that aren't given here. A pair of members is compared in the methods that have both. The methods disagree on it if two put it in opposite orders, each by more than any stated margin, and it's otherwise too close to tell if one is within that margin. Signs are counted likewise. A percentage is null where the mean size is within the margin. Agreement between methods doesn't show that they're right.", "quantities": [{"quantity": "the barrier from the lowest earlier minimum on the surface to the saddle, in eV"}, {"quantity": "the largest rise on the whole way from the reactants to the products, any desorption included, in eV", "methods_and_checks": [{"for": ["Si(100)-(2×1), with one H on each dimer atom"], "about": "Plane-wave PAW DFT on slabs in the DFT code, with no zero-point terms. A learned potential proposed the structures, r²SCAN+rVV10 converged them, and any other method is a single point on those. This sort of step hasn't been checked against measurements. Where 17 of our saddles' energies from the gas were set against experiments, mostly for small molecules on silicon and metals, r²SCAN+rVV10 was off by 0.38 eV on average (70% of their mean size), and too low in 16. On the same structures the error was 0.30 eV (55%) in rev-vdW-DF2, 0.28 eV (51%) in RPBE. RPBE has no dispersion term, so can put a state that dispersion binds, as it does a large adsorbed molecule, far too high. The methods' agreement is therefore also counted without it."}, {"for": ["hydroxylated monoclinic HfO₂(-111), with 2.3 terminal OH and 2.3 bridging OH per nm²", "hydroxylated α-Al₂O₃(0001), with 15.3 bridging OH per nm²", "α-cristobalite SiO₂(101) with 4.9 single silanols per nm²", "β-Si₃N₄(0001) with 6.0 NH₂ and 6.0 NH per nm²"], "about": "Plane-wave PAW DFT on slabs in the DFT code, with no zero-point terms. A learned potential proposed the structures, r²SCAN+rVV10 converged them, and any other method is a single point on those. This sort of step missed our check against measurements. Against 4 measured apparent activation energies, of silanes with silica's OH and of water with Al–CH₃, with zero-point terms added, r²SCAN+rVV10 was off by 0.27 eV on average (31% of their mean size), and too low in 2. On the same structures the error was 0.26 eV (30%) in HSE06-D3(BJ), 0.28 eV (33%) in rev-vdW-DF2, 0.48 eV (56%) in RPBE. Of 5 differences over 0.3 eV between those cases, r²SCAN+rVV10 had the right sign in 3, and was off by 0.45 eV (55%) on average. One reference was measured in supercritical CO₂, and one is our slope through two measured rates. No barrier of a metal precursor, or on a nitride, was checked. As a rough test of energies, one molecule's ligand exchanges in r²SCAN+rVV10 released this share of a whole cycle's measured heat, which includes the film's condensation: 72% for Al₂O₃. RPBE has no dispersion term, so can put a state that dispersion binds, as it does a large adsorbed molecule, far too high. The methods' agreement is therefore also counted without it."}], "members": [{"member": "Si(100)-(2×1), with one H on each dimer atom", "note": "Its own record lists a doubt.", "r²SCAN+rVV10": 0.75, "HSE06-D3(BJ)": 0.65, "rev-vdW-DF2": 0.73, "RPBE": 1.8, "ωB97M-V": 0.93}, {"member": "hydroxylated monoclinic HfO₂(-111), with 2.3 terminal OH and 2.3 bridging OH per nm²", "note": "Its own record lists a doubt.", "r²SCAN+rVV10": 0.02, "HSE06-D3(BJ)": 0.04, "rev-vdW-DF2": 0.01, "RPBE": 1.33, "ωB97M-V": 0.06}, {"member": "hydroxylated α-Al₂O₃(0001), with 15.3 bridging OH per nm²", "note": "Its own record lists a doubt.", "r²SCAN+rVV10": 0.71, "HSE06-D3(BJ)": 0.75, "rev-vdW-DF2": 0.74, "RPBE": 2.87, "ωB97M-V": 0.72}, {"member": "α-cristobalite SiO₂(101) with 4.9 single silanols per nm²", "note": "A path with no barrier was found. The rise from the adsorbed complex is unknown."}, {"member": "β-Si₃N₄(0001) with 6.0 NH₂ and 6.0 NH per nm²", "note": "Its own record lists a doubt.", "r²SCAN+rVV10": 1.17, "HSE06-D3(BJ)": 1.19, "rev-vdW-DF2": 1.25, "RPBE": 3.0, "ωB97M-V": 1.21}], "agreement": {"margin": 0.03, "all methods but RPBE": {"on_each_member's_sign": {"agree": 3, "disagree": 0, "too_close_to_tell": 1}, "on_each_pair's_order": {"agree": 5, "disagree": 1}}, "all methods": {"on_each_member's_sign": {"agree": 3, "disagree": 0, "too_close_to_tell": 1}, "on_each_pair's_order": {"agree": 5, "disagree": 1}}, "HSE06-D3(BJ) against r²SCAN+rVV10": {"on_each_member's_sign": {"agree": 3, "disagree": 0, "too_close_to_tell": 1}, "on_each_pair's_order": {"agree": 5, "disagree": 1}, "mean_difference": -0.005, "mean_absolute_difference_as_percent_of_the_mean_size": 6.8, "mean_absolute_difference_in_changes_between_members_as_percent_of_their_mean_size": 12.0}, "rev-vdW-DF2 against r²SCAN+rVV10": {"on_each_member's_sign": {"agree": 3, "disagree": 0, "too_close_to_tell": 1}, "on_each_pair's_order": {"agree": 5, "disagree": 0, "too_close_to_tell": 1}, "mean_difference": 0.02, "mean_absolute_difference_as_percent_of_the_mean_size": 5.3, "mean_absolute_difference_in_changes_between_members_as_percent_of_their_mean_size": 9.7}, "ωB97M-V against r²SCAN+rVV10": {"on_each_member's_sign": {"agree": 3, "disagree": 0, "too_close_to_tell": 1}, "on_each_pair's_order": {"agree": 6, "disagree": 0}, "mean_difference": 0.0675, "mean_absolute_difference_as_percent_of_the_mean_size": 10.2, "mean_absolute_difference_in_changes_between_members_as_percent_of_their_mean_size": 14.6}, "RPBE against r²SCAN+rVV10": {"on_each_member's_sign": {"agree": 3, "disagree": 0, "too_close_to_tell": 1}, "on_each_pair's_order": {"agree": 5, "disagree": 1}, "mean_difference": 1.59, "mean_absolute_difference_as_percent_of_the_mean_size": 239.6, "mean_absolute_difference_in_changes_between_members_as_percent_of_their_mean_size": 110.3}}}, {"quantity": "the saddle's energy from the gas, in eV"}, {"quantity": "the adsorption energy, in eV", "methods_and_checks": [{"for": ["Si(100)-(2×1), with one H on each dimer atom"], "about": "Plane-wave PAW DFT on slabs in the DFT code, with no zero-point terms. A learned potential proposed the structures, r²SCAN+rVV10 converged them, and any other method is a single point on those. This sort of step hasn't been checked against measurements. Where 17 of our saddles' energies from the gas were set against experiments, mostly for small molecules on silicon and metals, r²SCAN+rVV10 was off by 0.38 eV on average (70% of their mean size), and too low in 16. On the same structures the error was 0.30 eV (55%) in rev-vdW-DF2, 0.28 eV (51%) in RPBE. RPBE has no dispersion term, so can put a state that dispersion binds, as it does a large adsorbed molecule, far too high. The methods' agreement is therefore also counted without it."}, {"for": ["hydroxylated monoclinic HfO₂(-111), with 2.3 terminal OH and 2.3 bridging OH per nm²", "hydroxylated α-Al₂O₃(0001), with 15.3 bridging OH per nm²", "α-cristobalite SiO₂(101) with 4.9 single silanols per nm²", "β-Si₃N₄(0001) with 6.0 NH₂ and 6.0 NH per nm²"], "about": "Plane-wave PAW DFT on slabs in the DFT code, with no zero-point terms. A learned potential proposed the structures, r²SCAN+rVV10 converged them, and any other method is a single point on those. This sort of step missed our check against measurements. Against 4 measured apparent activation energies, of silanes with silica's OH and of water with Al–CH₃, with zero-point terms added, r²SCAN+rVV10 was off by 0.27 eV on average (31% of their mean size), and too low in 2. On the same structures the error was 0.26 eV (30%) in HSE06-D3(BJ), 0.28 eV (33%) in rev-vdW-DF2, 0.48 eV (56%) in RPBE. Of 5 differences over 0.3 eV between those cases, r²SCAN+rVV10 had the right sign in 3, and was off by 0.45 eV (55%) on average. One reference was measured in supercritical CO₂, and one is our slope through two measured rates. No barrier of a metal precursor, or on a nitride, was checked. As a rough test of energies, one molecule's ligand exchanges in r²SCAN+rVV10 released this share of a whole cycle's measured heat, which includes the film's condensation: 72% for Al₂O₃. RPBE has no dispersion term, so can put a state that dispersion binds, as it does a large adsorbed molecule, far too high. The methods' agreement is therefore also counted without it."}], "members": [{"member": "Si(100)-(2×1), with one H on each dimer atom", "note": "Its own record lists a doubt.", "r²SCAN+rVV10": -0.89, "HSE06-D3(BJ)": -1.12, "rev-vdW-DF2": -0.91, "RPBE": 0.6, "ωB97M-V": -1.1}, {"member": "hydroxylated monoclinic HfO₂(-111), with 2.3 terminal OH and 2.3 bridging OH per nm²", "note": "Its own record lists a doubt.", "r²SCAN+rVV10": -2.07, "HSE06-D3(BJ)": -2.31, "rev-vdW-DF2": -1.61, "RPBE": 1.28, "ωB97M-V": -2.15}, {"member": "hydroxylated α-Al₂O₃(0001), with 15.3 bridging OH per nm²", "note": "Its own record lists a doubt.", "r²SCAN+rVV10": -1.21, "HSE06-D3(BJ)": -1.36, "rev-vdW-DF2": -1.01, "RPBE": 0.69, "ωB97M-V": -1.32}, {"member": "α-cristobalite SiO₂(101) with 4.9 single silanols per nm²", "note": "Its own record lists a doubt.", "r²SCAN+rVV10": -1.24, "HSE06-D3(BJ)": -1.25, "rev-vdW-DF2": -1.06, "RPBE": 0.64, "ωB97M-V": -1.24}, {"member": "β-Si₃N₄(0001) with 6.0 NH₂ and 6.0 NH per nm²", "note": "Its own record lists a doubt.", "r²SCAN+rVV10": -0.99, "HSE06-D3(BJ)": -1.03, "rev-vdW-DF2": -0.8, "RPBE": 0.78, "ωB97M-V": -1.08}], "agreement": {"margin": 0.03, "all methods but RPBE": {"on_each_member's_sign": {"agree": 5, "disagree": 0}, "on_each_pair's_order": {"agree": 8, "disagree": 2}}, "all methods": {"on_each_member's_sign": {"agree": 0, "disagree": 5}, "on_each_pair's_order": {"agree": 2, "disagree": 8}}, "HSE06-D3(BJ) against r²SCAN+rVV10": {"on_each_member's_sign": {"agree": 5, "disagree": 0}, "on_each_pair's_order": {"agree": 8, "disagree": 1, "too_close_to_tell": 1}, "mean_difference": -0.134, "mean_absolute_difference_as_percent_of_the_mean_size": 10.5, "mean_absolute_difference_in_changes_between_members_as_percent_of_their_mean_size": 24.9}, "rev-vdW-DF2 against r²SCAN+rVV10": {"on_each_member's_sign": {"agree": 5, "disagree": 0}, "on_each_pair's_order": {"agree": 8, "disagree": 1, "too_close_to_tell": 1}, "mean_difference": 0.202, "mean_absolute_difference_as_percent_of_the_mean_size": 16.4, "mean_absolute_difference_in_changes_between_members_as_percent_of_their_mean_size": 37.5}, "ωB97M-V against r²SCAN+rVV10": {"on_each_member's_sign": {"agree": 5, "disagree": 0}, "on_each_pair's_order": {"agree": 8, "disagree": 0, "too_close_to_tell": 2}, "mean_difference": -0.098, "mean_absolute_difference_as_percent_of_the_mean_size": 7.7, "mean_absolute_difference_in_changes_between_members_as_percent_of_their_mean_size": 17.2}, "RPBE against r²SCAN+rVV10": {"on_each_member's_sign": {"agree": 0, "disagree": 5}, "on_each_pair's_order": {"agree": 2, "disagree": 7, "too_close_to_tell": 1}, "mean_difference": 2.08, "mean_absolute_difference_as_percent_of_the_mean_size": 162.3, "mean_absolute_difference_in_changes_between_members_as_percent_of_their_mean_size": 147.5}}}, {"quantity": "the reaction energy, in eV", "methods_and_checks": [{"for": ["Si(100)-(2×1), with one H on each dimer atom"], "about": "Plane-wave PAW DFT on slabs in the DFT code, with no zero-point terms. A learned potential proposed the structures, r²SCAN+rVV10 converged them, and any other method is a single point on those. This sort of step hasn't been checked against measurements. Where 17 of our saddles' energies from the gas were set against experiments, mostly for small molecules on silicon and metals, r²SCAN+rVV10 was off by 0.38 eV on average (70% of their mean size), and too low in 16. On the same structures the error was 0.30 eV (55%) in rev-vdW-DF2, 0.28 eV (51%) in RPBE. RPBE has no dispersion term, so can put a state that dispersion binds, as it does a large adsorbed molecule, far too high. The methods' agreement is therefore also counted without it."}, {"for": ["hydroxylated monoclinic HfO₂(-111), with 2.3 terminal OH and 2.3 bridging OH per nm²", "hydroxylated α-Al₂O₃(0001), with 15.3 bridging OH per nm²", "α-cristobalite SiO₂(101) with 4.9 single silanols per nm²", "β-Si₃N₄(0001) with 6.0 NH₂ and 6.0 NH per nm²"], "about": "Plane-wave PAW DFT on slabs in the DFT code, with no zero-point terms. A learned potential proposed the structures, r²SCAN+rVV10 converged them, and any other method is a single point on those. This sort of step missed our check against measurements. Against 4 measured apparent activation energies, of silanes with silica's OH and of water with Al–CH₃, with zero-point terms added, r²SCAN+rVV10 was off by 0.27 eV on average (31% of their mean size), and too low in 2. On the same structures the error was 0.26 eV (30%) in HSE06-D3(BJ), 0.28 eV (33%) in rev-vdW-DF2, 0.48 eV (56%) in RPBE. Of 5 differences over 0.3 eV between those cases, r²SCAN+rVV10 had the right sign in 3, and was off by 0.45 eV (55%) on average. One reference was measured in supercritical CO₂, and one is our slope through two measured rates. No barrier of a metal precursor, or on a nitride, was checked. As a rough test of energies, one molecule's ligand exchanges in r²SCAN+rVV10 released this share of a whole cycle's measured heat, which includes the film's condensation: 72% for Al₂O₃. RPBE has no dispersion term, so can put a state that dispersion binds, as it does a large adsorbed molecule, far too high. The methods' agreement is therefore also counted without it."}], "members": [{"member": "Si(100)-(2×1), with one H on each dimer atom", "note": "Its own record lists a doubt. In RPBE another of its products lies lower.", "r²SCAN+rVV10": -0.28, "HSE06-D3(BJ)": -0.62, "rev-vdW-DF2": -0.29, "RPBE": 0.87, "ωB97M-V": -0.42}, {"member": "hydroxylated monoclinic HfO₂(-111), with 2.3 terminal OH and 2.3 bridging OH per nm²", "note": "Its own record lists a doubt. In RPBE another of its products lies lower.", "r²SCAN+rVV10": -3.01, "HSE06-D3(BJ)": -3.21, "rev-vdW-DF2": -2.39, "RPBE": 0.1, "ωB97M-V": -3.21}, {"member": "hydroxylated α-Al₂O₃(0001), with 15.3 bridging OH per nm²", "note": "Its own record lists a doubt.", "r²SCAN+rVV10": -1.99, "HSE06-D3(BJ)": -2.23, "rev-vdW-DF2": -1.7, "RPBE": 0.24, "ωB97M-V": -2.2}, {"member": "α-cristobalite SiO₂(101) with 4.9 single silanols per nm²", "note": "Its own record lists a doubt.", "r²SCAN+rVV10": -2.16, "HSE06-D3(BJ)": -2.17, "rev-vdW-DF2": -1.92, "RPBE": -0.65, "ωB97M-V": -2.21}, {"member": "β-Si₃N₄(0001) with 6.0 NH₂ and 6.0 NH per nm²", "note": "Its own record lists a doubt. In RPBE another of its products lies lower.", "r²SCAN+rVV10": -0.68, "HSE06-D3(BJ)": -0.78, "rev-vdW-DF2": -0.45, "RPBE": 1.05, "ωB97M-V": -0.85}], "agreement": {"margin": 0.03, "all methods but RPBE": {"on_each_member's_sign": {"agree": 5, "disagree": 0}, "on_each_pair's_order": {"agree": 9, "disagree": 1}}, "all methods": {"on_each_member's_sign": {"agree": 1, "disagree": 4}, "on_each_pair's_order": {"agree": 7, "disagree": 3}}, "HSE06-D3(BJ) against r²SCAN+rVV10": {"on_each_member's_sign": {"agree": 5, "disagree": 0}, "on_each_pair's_order": {"agree": 9, "disagree": 1}, "mean_difference": -0.178, "mean_absolute_difference_as_percent_of_the_mean_size": 11.0, "mean_absolute_difference_in_changes_between_members_as_percent_of_their_mean_size": 11.5}, "rev-vdW-DF2 against r²SCAN+rVV10": {"on_each_member's_sign": {"agree": 5, "disagree": 0}, "on_each_pair's_order": {"agree": 10, "disagree": 0}, "mean_difference": 0.274, "mean_absolute_difference_as_percent_of_the_mean_size": 17.1, "mean_absolute_difference_in_changes_between_members_as_percent_of_their_mean_size": 19.0}, "ωB97M-V against r²SCAN+rVV10": {"on_each_member's_sign": {"agree": 5, "disagree": 0}, "on_each_pair's_order": {"agree": 9, "disagree": 0, "too_close_to_tell": 1}, "mean_difference": -0.154, "mean_absolute_difference_as_percent_of_the_mean_size": 9.5, "mean_absolute_difference_in_changes_between_members_as_percent_of_their_mean_size": 5.5}, "RPBE against r²SCAN+rVV10": {"on_each_member's_sign": {"agree": 1, "disagree": 4}, "on_each_pair's_order": {"agree": 8, "disagree": 2}, "mean_difference": 1.95, "mean_absolute_difference_as_percent_of_the_mean_size": 119.8, "mean_absolute_difference_in_changes_between_members_as_percent_of_their_mean_size": 66.9}}}]}